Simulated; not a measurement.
{"material": "Y₅Si₃ on InGaAs₂(001)", "family": "metallic compounds on III–V and II–VI semiconductors", "design": {"semiconductor": "InGaAs2", "face": "(001)", "contact": "Y5Si3"}, "name": "Y₅Si₃ on InGaAs₂(001)", "semiconductor": "InGaAs2", "semiconductor_face": "(001)", "contact": "Y5Si3", "contact_structure": "Mn₅Si₃ type", "contact_space_group": "P6_3/mcm", "spin": "none, so any magnetic order is left out", "terminating_element": null, "segregated_element": null, "method": "Periodic cells of alternating semiconductor and contact, each with two interfaces and its own orientation of the contact, which takes the strain. The learned potential PET-MAD chose each cell's endings and arrangement. Our DFT code then relaxed all but the semiconductor's middle in r²SCAN (PAW, 480 eV). A barrier joins r²SCAN's Fermi level to the bulk's HSE06 band edges through the electrostatic potential in that middle, with spin–orbit coupling in the valence edge. It and the interface energy are means of the cell's two interfaces. The interface energy is against the bulk semiconductor and the strained contact, whose strain energy is the learned potential's, at the chemical potentials given, which are in the middle of any range that is left free, and against the pure element for any added atoms. That with no reservoir has each cell at the potentials that favour it least, of those that the two crystals allow with the difference between the two mixed elements held as given. A relaxation has settled once its forces are under 0.12 eV/Å and the next step promises under 0.03 eV, or once they are under 0.35 eV/Å and two steps have gained under 0.03 eV.", "check_against_measurements": {"summary": "This method failed its comparison with measurements on such contacts. Against 47 published barriers of cleanly laid contacts on III–V crystals, nearly all pure metals and two on an antimony-covered face, it was 0.30 eV off (root mean square), and 0.19 eV too low on average. The difference between two contacts on one crystal was 0.22 eV off, which is worse than the 0.17 eV of predicting none, though the difference between two semiconductors under one metal did beat that. These compounds, the ordered alloys and interface energies are unchecked. So these values are this method's, and aren't known to be a real contact's.", "properties": {}}, "notes": ["arsenic's chemical potential is against its layers as r²SCAN relaxed them, which lie much further apart than in grey arsenic", "every interface is clean and at 0 K; the search lets the outer 3 to 4 Å of each crystal mix, which for a reactive metal can take up most or all of the contact, as that may be only 11 Å thick", "the search is short and can miss the lowest arrangement, and the barriers have no image lowering or band bending", "the k-mesh is shifted to leave out the zone's centre, so states at a band's very edge aren't sampled; a negative barrier means that the Fermi level lies in the band, and its size is rough", "VASP supplied the band edges' small steps from the k-mesh to the true extrema, and the spin–orbit shift", "the two mixed elements' chemical potentials differ as the energies of formation of InAs and GaAs do, or as nearly as the contact allows", "InGaAs₂ is an ordered crystal, which stands for the alloy with equal parts"], "caution": "Some of these results are doubtful; see the notes after them.", "electron_barrier_eV": -0.23, "hole_barrier_eV": 0.75, "hse06_band_gap_eV": 0.52, "interface_energy_J_per_m2": -1.11, "interface_energy_with_no_reservoir_J_per_m2": -0.29, "values_are": "means over the cells", "cells_without_a_result": 0, "barrier_standard_error_eV": 0.14, "barrier_standard_error_is": "from the 0.14 eV by which such a contact's cells usually scatter", "chemical_potentials_against_the_elements_eV": {"In": -0.36, "Ga": -0.49, "As": -0.36, "Y": -0.65, "Si": -1.08}, "cells": [{"contact_face": "(10-10)", "contact_strains_percent": [-1.7, -2.6], "area_angstrom2": 103.5, "formula": "As55Ga24In24Si25Y54", "electron_barrier_eV": -0.23, "hole_barrier_eV": 0.75, "interface_energy_J_per_m2": -1.11, "rough_electron_barriers_at_the_semiconductors_upper_and_lower_faces_from_the_field_in_its_middle_eV": [-0.17, -0.29], "k_mesh": [4, 2, 1], "largest_force_eV_per_angstrom": 0.076, "relaxation_settled": true, "thickest_mixed_layer_angstrom": 4.6, "contact_atoms": 79, "contact_atoms_over_3.6_angstrom_from_the_semiconductors": 52, "structure_from_the_learned_potential": {"lattice_angstrom": [[8.308, 0.0, 0.0], [0.0, 12.462, 0.0], [-0.172, 3.017, 44.27]], "species": ["Si", "Si", "Y", "Si", "Y", "Y", "Si", "Y", "Y", "Y", "Y", "As", "Y", "Y", "Y", "As", "As", "As", "As", "As", "As", "Y", "In", "Y", "In", "In", "In", "In", "As", "Y", "As", "As", "As", "In", "As", "As", "Ga", "Ga", "Ga", "Ga", "Ga", "Ga", "As", "As", "As", "As", "As", "As", "In", "In", "In", "In", "In", "In", "As", "As", "As", "As", "As", "As", "Ga", "Ga", "Ga", "Ga", "Ga", "Ga", "As", "As", "As", "As", "As", "As", "In", "In", "In", "In", "In", "In", "As", "As", "As", "As", "As", "As", "Ga", "Ga", "Ga", "Ga", "Ga", "Ga", "As", "As", "As", "As", "As", "As", "In", "In", "In", "In", "In", "In", "As", "As", "As", "As", "As", "As", "Ga", "Ga", "Ga", "Ga", "Ga", "Ga", "Y", "As", "Y", "As", "Y", "As", "Y", "Y", "Si", "As", "As", "As", "Y", "Y", "Y", "Y", "Y", "Y", "Y", "Y", "Si", "Si", "Si", "Si", "Si", "Si", "Si", "Si", "Y", "Y", "Y", "Y", "Y", "Y", "Y", "Y", "Si", "Si", "Si", "Si", "Y", "Y", "Y", "Y", "Y", "Y", "Y", "Y", "Y", "Y", "Y", "Y", "Si", "Si", "Si", "Si", "Si", "Si", "Si", "Si", "Y", "Y", "Y", "Y", "Y", "Y", "Y", "Y"], "cartesian_positions_angstrom": [[6.588, 1.842, -16.582], [0.415, 11.181, -16.575], [1.57, 8.041, -16.54], [0.441, 4.994, -16.512], [5.727, 11.294, -16.495], [5.781, 4.87, -16.534], [6.825, 8.053, -16.378], [1.109, 1.806, -16.504], [2.584, 4.641, -14.504], [4.743, 8.08, -14.268], [2.603, 11.358, -14.495], [2.627, 1.777, -14.237], [7.831, 9.864, -14.106], [5.37, 1.786, -13.962], [7.847, 6.3, -13.897], [1.957, 8.167, -13.812], [5.301, 11.213, -13.679], [5.252, 4.994, -13.813], [1.056, 4.606, -12.064], [6.661, 8.174, -12.015], [0.895, 11.385, -12.093], [0.534, 1.716, -12.294], [1.191, 8.855, -11.155], [6.301, 10.726, -10.864], [6.57, 3.965, -11.684], [6.262, 1.377, -10.336], [1.842, 6.311, -10.089], [6.24, 6.233, -10.164], [4.377, 2.103, -8.56], [1.949, 12.03, -9.475], [4.193, 10.431, -8.908], [4.073, 6.296, -8.705], [0.198, 1.995, -8.909], [2.752, 2.464, -10.553], [8.187, 6.262, -8.426], [-0.115, 10.314, -8.713], [-0.118, -0.024, -7.314], [8.358, 4.059, -7.327], [8.258, 8.392, -7.165], [4.217, 12.378, -7.301], [4.212, 4.229, -7.254], [4.091, 8.444, -7.379], [6.216, 0.004, -5.9], [6.293, 4.136, -5.924], [6.134, 8.324, -5.92], [2.057, 12.449, -5.982], [2.111, 4.135, -5.942], [2.075, 8.328, -5.916], [6.231, 10.385, -4.323], [6.231, 2.077, -4.323], [6.231, 6.231, -4.323], [2.077, 10.385, -4.323], [2.077, 2.077, -4.323], [2.077, 6.231, -4.323], [0.0, 10.385, -2.726], [8.308, 2.077, -2.726], [8.308, 6.231, -2.726], [4.154, 10.385, -2.726], [4.154, 2.077, -2.726], [4.154, 6.231, -2.726], [0.0, 0.0, -1.363], [8.308, 4.154, -1.363], [8.308, 8.308, -1.363], [4.154, 12.462, -1.363], [4.154, 4.154, -1.363], [4.154, 8.308, -1.363], [6.231, 0.0, 0.0], [6.231, 4.154, 0.0], [6.231, 8.308, 0.0], [2.077, 12.462, 0.0], [2.077, 4.154, 0.0], [2.077, 8.308, 0.0], [6.231, 10.385, 1.597], [6.231, 2.077, 1.597], [6.231, 6.231, 1.597], [2.077, 10.385, 1.597], [2.077, 2.077, 1.597], [2.077, 6.231, 1.597], [0.0, 10.385, 3.195], [8.308, 2.077, 3.195], [8.308, 6.231, 3.195], [4.154, 10.385, 3.195], [4.154, 2.077, 3.195], [4.154, 6.231, 3.195], [0.0, 0.0, 4.557], [8.308, 4.154, 4.557], [8.308, 8.308, 4.557], [4.154, 12.462, 4.557], [4.154, 4.154, 4.557], [4.154, 8.308, 4.557], [6.245, -0.055, 5.885], [6.232, 4.236, 5.908], [6.273, 8.301, 5.953], [2.058, 12.353, 5.932], [2.054, 4.221, 5.965], [2.062, 8.286, 6.016], [6.069, 2.085, 7.31], [1.914, 2.035, 7.357], [6.385, 10.381, 7.533], [6.244, 6.253, 7.594], [2.012, 10.346, 7.653], [2.018, 6.241, 7.689], [4.269, 10.451, 9.037], [8.085, 1.968, 8.97], [4.037, 2.086, 9.019], [4.193, 6.271, 9.233], [8.232, 6.259, 9.416], [8.315, 10.374, 9.503], [4.754, 8.475, 10.365], [4.78, 0.021, 10.3], [4.827, 4.118, 10.366], [7.458, 3.965, 10.647], [7.354, 0.082, 10.588], [7.451, 8.312, 10.751], [1.737, 2.108, 10.934], [3.028, 8.64, 12.183], [1.052, 5.723, 12.158], [3.333, 0.121, 12.289], [1.06, 10.862, 12.479], [3.28, 3.94, 12.411], [5.529, 1.999, 12.624], [5.554, 7.742, 13.03], [0.022, 8.17, 13.239], [6.625, 10.864, 13.192], [0.021, 1.441, 13.092], [6.725, 4.991, 13.246], [4.298, 11.005, 14.517], [2.395, 1.773, 14.56], [4.445, 4.832, 14.839], [2.332, 8.02, 14.833], [7.467, 0.149, 15.425], [7.626, 3.307, 15.39], [7.488, 9.526, 15.576], [7.65, 6.437, 15.531], [5.014, 1.808, 15.704], [1.742, 11.063, 15.775], [1.777, 4.865, 15.854], [4.987, 7.899, 15.879], [0.851, 1.717, 17.41], [0.866, 7.992, 17.531], [5.921, 4.826, 17.482], [5.886, 11.114, 17.478], [3.354, 6.399, 17.915], [3.392, 0.186, 17.736], [3.346, 3.283, 17.822], [3.406, 9.543, 17.858], [6.508, 1.752, 18.503], [6.508, 7.94, 18.595], [0.242, 4.843, 18.566], [0.25, 11.093, 18.541], [4.273, 1.731, 20.32], [4.263, 7.974, 20.36], [2.485, 4.831, 20.359], [2.492, 11.106, 20.33], [1.261, 1.718, 20.316], [1.252, 7.989, 20.376], [5.497, 4.825, 20.351], [5.504, 11.101, 20.355], [6.51, 1.716, 22.137], [6.511, 7.975, 22.163], [0.234, 4.841, 22.154], [0.262, 11.095, 22.168], [3.361, 6.412, 22.818], [3.394, 0.178, 22.823], [3.376, 3.285, 22.821], [3.405, 9.539, 22.826], [0.852, 1.719, 23.216], [0.857, 7.997, 23.247], [5.881, 4.858, 23.24], [5.922, 11.097, 23.268], [5.014, 1.728, 24.883], [5.01, 7.969, 24.867], [1.724, 4.851, 24.888], [1.809, 11.083, 24.872], [7.519, 6.418, 25.216], [7.559, 0.174, 25.312], [7.504, 3.286, 25.2], [7.553, 9.538, 25.287], [2.373, 1.717, 25.892], [2.372, 7.985, 25.902], [4.328, 4.856, 25.916], [4.451, 11.108, 26.01]]}, "structure_relaxed_in_r2scan": {"lattice_angstrom": [[8.308, 0.0, 0.0], [0.0, 12.462, 0.0], [-0.253, 3.039, 44.292]], "species": ["Si", "Si", "Y", "Si", "Y", "Y", "Si", "Y", "Y", "Y", "Y", "As", "Y", "Y", "Y", "As", "As", "As", "As", "As", "As", "Y", "In", "Y", "In", "In", "In", "In", "As", "Y", "As", "As", "As", "In", "As", "As", "Ga", "Ga", "Ga", "Ga", "Ga", "Ga", "As", "As", "As", "As", "As", "As", "In", "In", "In", "In", "In", "In", "As", "As", "As", "As", "As", "As", "Ga", "Ga", "Ga", "Ga", "Ga", "Ga", "As", "As", "As", "As", "As", "As", "In", "In", "In", "In", "In", "In", "As", "As", "As", "As", "As", "As", "Ga", "Ga", "Ga", "Ga", "Ga", "Ga", "As", "As", "As", "As", "As", "As", "In", "In", "In", "In", "In", "In", "As", "As", "As", "As", "As", "As", "Ga", "Ga", "Ga", "Ga", "Ga", "Ga", "Y", "As", "Y", "As", "Y", "As", "Y", "Y", "Si", "As", "As", "As", "Y", "Y", "Y", "Y", "Y", "Y", "Y", "Y", "Si", "Si", "Si", "Si", "Si", "Si", "Si", "Si", "Y", "Y", "Y", "Y", "Y", "Y", "Y", "Y", "Si", "Si", "Si", "Si", "Y", "Y", "Y", "Y", "Y", "Y", "Y", "Y", "Y", "Y", "Y", "Y", "Si", "Si", "Si", "Si", "Si", "Si", "Si", "Si", "Y", "Y", "Y", "Y", "Y", "Y", "Y", "Y"], "cartesian_positions_angstrom": [[6.756, 1.839, -16.647], [0.455, 11.22, -16.586], [1.632, 8.023, -16.566], [0.485, 4.994, -16.539], [5.764, 11.32, -16.5], [5.842, 4.89, -16.549], [6.907, 7.985, -16.417], [1.309, 1.789, -16.532], [2.638, 4.67, -14.552], [4.787, 8.06, -14.365], [2.649, 11.326, -14.526], [2.681, 1.786, -14.165], [7.853, 9.823, -14.19], [5.408, 1.813, -14.088], [7.914, 6.288, -13.898], [1.993, 8.124, -13.848], [5.355, 11.216, -13.689], [5.306, 5.002, -13.829], [1.135, 4.551, -12.035], [6.662, 8.145, -12.016], [0.888, 11.333, -12.147], [0.504, 1.65, -12.439], [1.159, 8.773, -11.256], [6.308, 10.716, -10.903], [6.645, 3.929, -11.73], [6.267, 1.398, -10.324], [1.858, 6.329, -10.093], [6.251, 6.155, -10.186], [4.335, 2.137, -8.61], [1.877, 11.942, -9.55], [4.183, 10.462, -8.896], [4.092, 6.296, -8.701], [0.168, 1.975, -8.798], [2.586, 2.406, -10.54], [8.189, 6.232, -8.428], [-0.167, 10.331, -8.665], [-0.12, -0.035, -7.257], [8.335, 4.049, -7.308], [8.245, 8.364, -7.178], [4.189, 12.402, -7.323], [4.19, 4.235, -7.266], [4.087, 8.446, -7.401], [6.18, 0.01, -5.892], [6.265, 4.139, -5.916], [6.125, 8.324, -5.92], [2.058, 12.452, -5.958], [2.096, 4.143, -5.93], [2.07, 8.332, -5.925], [6.231, 10.385, -4.323], [6.231, 2.077, -4.323], [6.231, 6.231, -4.323], [2.077, 10.385, -4.323], [2.077, 2.077, -4.323], [2.077, 6.231, -4.323], [0.0, 10.385, -2.726], [8.308, 2.077, -2.726], [8.308, 6.231, -2.726], [4.154, 10.385, -2.726], [4.154, 2.077, -2.726], [4.154, 6.231, -2.726], [0.0, 0.0, -1.363], [8.308, 4.154, -1.363], [8.308, 8.308, -1.363], [4.154, 12.462, -1.363], [4.154, 4.154, -1.363], [4.154, 8.308, -1.363], [6.231, 0.0, 0.0], [6.231, 4.154, 0.0], [6.231, 8.308, 0.0], [2.077, 12.462, 0.0], [2.077, 4.154, 0.0], [2.077, 8.308, 0.0], [6.231, 10.385, 1.597], [6.231, 2.077, 1.597], [6.231, 6.231, 1.597], [2.077, 10.385, 1.597], [2.077, 2.077, 1.597], [2.077, 6.231, 1.597], [0.0, 10.385, 3.195], [8.308, 2.077, 3.195], [8.308, 6.231, 3.195], [4.154, 10.385, 3.195], [4.154, 2.077, 3.195], [4.154, 6.231, 3.195], [0.0, 0.0, 4.557], [8.308, 4.154, 4.557], [8.308, 8.308, 4.557], [4.154, 12.462, 4.557], [4.154, 4.154, 4.557], [4.154, 8.308, 4.557], [6.233, -0.07, 5.869], [6.23, 4.206, 5.889], [6.254, 8.276, 5.91], [2.058, 12.365, 5.924], [2.058, 4.205, 5.94], [2.062, 8.276, 5.992], [6.046, 2.061, 7.322], [1.94, 2.043, 7.386], [6.313, 10.342, 7.507], [6.262, 6.234, 7.564], [1.991, 10.334, 7.65], [2.02, 6.219, 7.684], [4.225, 10.418, 9.046], [8.086, 1.967, 8.909], [4.049, 2.036, 9.03], [4.209, 6.184, 9.172], [8.233, 6.191, 9.384], [8.235, 10.294, 9.364], [4.671, 8.37, 10.311], [4.909, -0.032, 10.314], [4.904, 4.063, 10.351], [7.559, 3.922, 10.607], [7.542, 0.015, 10.599], [7.455, 8.268, 10.671], [1.7, 1.986, 10.978], [2.912, 8.418, 12.144], [1.106, 5.626, 12.285], [3.383, 0.086, 12.326], [1.07, 10.901, 12.531], [3.346, 3.866, 12.377], [5.595, 1.954, 12.67], [5.624, 7.953, 13.034], [0.105, 8.166, 13.26], [6.644, 10.97, 13.248], [0.061, 1.665, 13.276], [6.719, 5.047, 13.259], [4.331, 11.13, 14.641], [2.447, 1.847, 14.55], [4.431, 4.901, 14.796], [2.372, 8.063, 14.876], [7.553, 0.201, 15.475], [7.612, 3.38, 15.456], [7.494, 9.566, 15.609], [7.635, 6.496, 15.54], [5.039, 1.814, 15.77], [1.765, 11.082, 15.824], [1.804, 4.938, 15.849], [4.993, 7.969, 15.917], [0.872, 1.784, 17.474], [0.879, 8.04, 17.544], [5.921, 4.908, 17.496], [5.892, 11.169, 17.497], [3.382, 6.445, 17.957], [3.376, 0.24, 17.786], [3.371, 3.334, 17.821], [3.427, 9.586, 17.902], [6.519, 1.784, 18.529], [6.519, 7.987, 18.616], [0.268, 4.876, 18.571], [0.268, 11.142, 18.566], [4.268, 1.778, 20.349], [4.258, 8.019, 20.386], [2.514, 4.852, 20.377], [2.522, 11.136, 20.36], [1.264, 1.765, 20.353], [1.249, 8.026, 20.388], [5.526, 4.857, 20.367], [5.525, 11.145, 20.37], [6.523, 1.752, 22.162], [6.523, 8.004, 22.182], [0.25, 4.879, 22.168], [0.267, 11.128, 22.177], [3.383, 6.438, 22.811], [3.406, 0.208, 22.833], [3.385, 3.319, 22.846], [3.41, 9.566, 22.843], [0.86, 1.726, 23.25], [0.869, 8.015, 23.261], [5.893, 4.89, 23.254], [5.928, 11.131, 23.28], [5.016, 1.745, 24.903], [5.013, 7.996, 24.885], [1.743, 4.883, 24.883], [1.799, 11.117, 24.891], [7.532, 6.437, 25.246], [7.543, 0.195, 25.348], [7.517, 3.317, 25.211], [7.548, 9.565, 25.267], [2.364, 1.729, 25.911], [2.368, 8.007, 25.916], [4.337, 4.89, 25.956], [4.448, 11.123, 25.994]]}}], "notes_on_the_results": {"notes": ["in cell 1 the two interfaces together are rich in the semiconductor's anions, as the search could choose among a face's endings and add atoms; a real contact with fewer to draw on could have another barrier", "at electron barriers under 0.17 eV the Fermi level is inside r²SCAN's own conduction band, whose electrons may hold the barrier up", "in its cell the two crystals have mixed, so the interface isn't abrupt: the barrier there is that of the mixed layer found, and not of the contact's own crystal and face, and the interface energy includes the heat of that reaction, as far as this thin cell and short search let it go", "the search could add or remove atoms at the chemical potentials given, as if from a reservoir, and the interface energy includes what that gained; had the two crystals been their only source, with pure elements left over or the alloy's proportions shifted, the same cells would give −0.29 J/m², or less if those elements reacted in turn", "along (001) this ordered alloy is a stack of pure planes, and the search tried only three of each face's four endings, so which parent compound's layer meets the contact, and a surplus of up to a plane, may come from that limit or from only a slight preference", "the calculated gap is 0.2 to 0.4 eV narrower than the measured one"]}, "run_times": ["structure search with the learned potential PET-MAD (182 atoms): 831 s on 16 vCPUs (AMD EPYC).", "r²SCAN relaxation in our DFT code (182 atoms): 236 s on 60 vCPUs (Intel Xeon).", "r²SCAN single point in our DFT code (182 atoms): 462 s on 60 vCPUs (Intel Xeon)."]}